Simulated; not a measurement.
{"formula": "Fe2Co5", "space_group": "R-3m", "property": "magnetic moments under pressure", "method": {"name": "r²SCAN, from cells of slightly less and more volume with the shape and atoms relaxed, at 0 K", "program": "dft", "known_error": "In our tests of r²SCAN on three strongly magnetic metals, the net moment's fall with pressure was within 12% of the measured one in two of them, but three times too small in YFe₂, and in 29 crystals whose d ln m/d ln V was 1 or more, another meta-GGA found no magnetic order in half, and typically differed by a factor of two in the rest."}, "notes": ["The remaining notes are on the crystal's structure and ground state.", "r²SCAN puts the magnetic metals Cr, Fe and Co too low in energy beside many of their compounds, so one that has been made can seem unstable, most of all where that element is among its competing phases.", "r²SCAN can give a metal moments that are too large, or that the real one lacks, and can choose the wrong order."], "structure": {"cell": {"a": 3.985, "c": 17.098}, "sites": [["Fe", "6c", 0, 0, 0.4279], ["Co", "3a", 0, 0, 0], ["Co", "6c", 0, 0, 0.1416], ["Co", "6c", 0, 0, 0.2856]], "relaxed_in": "r²SCAN", "starting_structure": "a calculated one from the Alexandria database"}, "values": {"log_moment_slope_with_log_volume": 0.51, "hydrostatic_bulk_modulus_GPa": 194}, "ground_state": {"method": "r²SCAN", "program": "dft", "energy_above_hull_meV_per_atom": 37, "magnetic_order": "ferromagnetic"}, "notes_on_the_results": {"notes": ["With 2% less and more volume (steps of 0.02 in ln V), and the shape and atoms relaxed, in the same magnetic order, the pressure changes by +4.12 and −3.64 GPa, which is a bulk modulus of 194 GPa. Each 1% of volume changes a by 0.33% and c by 0.34%.", "The integral of the spin density's size, which is 2.43 μB per atom, changes by −0.95% when squeezed and by +1.10% when stretched, so d ln m/d ln V is 0.51. The net moment changes by −0.133 and +0.165 μB per formula unit.", "The remaining notes are on the crystal's structure and ground state.", "Another structure of this formula, one from Alexandria in space group C2/m, lies 26 meV per atom below the crystal."]}, "run_times": {"this_property": ["r²SCAN relaxation in a fixed cell, 5 runs (7 atoms, 1,323 k-points, spin-polarised): from 12 s (1 step) to 20 s (2 steps) on 16 vCPUs, summing to 83 s."]}}